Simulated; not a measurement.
{"formula": "NbNi4P16", "space_group": "C2/c", "property": "vacancy", "of": {"defect": "P vacancy", "site": ["P", "8f", 0.2126, 0.4362, 0.0535], "charge": 0}, "method": {"name": "r²SCAN supercell, relaxed in a fixed cell", "program": "dft", "known_error": "In 25 pure metals the vacancy's energy was 0.3 eV from the measured one on average and up to 1.1 eV off; no alloy or metallic compound was checked, and of magnetic compounds only two oxides, whose O vacancies were 0.3 and 0.9 eV too high."}, "notes": ["It is in a supercell of 84 atoms that repeats every 10.3 Å.", "An element's sites are numbered in the order in which the structure lists them."], "caution": "Some of these results are doubtful; see the notes after them.", "structure": {"cell": {"a": 19.727, "b": 5.71, "c": 11.197, "beta": 100.72}, "sites": [["Nb", "4e", 0, 0.1056, 0.25], ["Ni", "8f", 0.1073, 0.4048, 0.5739], ["Ni", "8f", 0.2494, 0.0555, 0.1291], ["P", "8f", 0.0034, 0.2441, 0.6043], ["P", "8f", 0.0638, 0.2219, 0.0797], ["P", "8f", 0.0633, 0.4512, 0.3693], ["P", "8f", 0.1234, 0.0021, 0.8397], ["P", "8f", 0.1423, 0.0369, 0.5421], ["P", "8f", 0.142, 0.3691, 0.7814], ["P", "8f", 0.2126, 0.4362, 0.0535], ["P", "8f", 0.2225, 0.1629, 0.3132]], "relaxed_in": "r²SCAN", "starting_structure": "a calculated one from the Materials Project"}, "values": {"formation_energy_with_its_atom_put_in_its_element_eV": 0.77, "the_same_with_no_atom_moved_eV": 1.45, "element_as": "black P (space group Cmce; measured enthalpies usually start from red P or else from white P, which lies higher)", "change_of_net_moment_muB": 0.0}, "ground_state": {"method": "r²SCAN", "program": "dft", "energy_above_hull_meV_per_atom": 2, "magnetic_order": "none"}, "notes_on_the_results": {"notes": ["Of the sites that DFT relaxed, the cheapest is P7.", "Relaxing moves the nearest atoms: 1 P by 0.24 Å inwards; 3 Ni by 0.15 Å outwards.", "A learned potential (PET-OMat) gave DFT its first guesses, and found no other low minimum by pushing the atoms around this vacancy. Also relaxed: P8, 0.55 eV higher (its largest move is Ni's 0.21 Å); P3, 0.70 eV higher (its largest move is P's 0.35 Å and its shortest new contact is P–P at 2.49 Å); P6, 0.75 eV higher (its largest move is Ni's 0.18 Å); P5, 0.97 eV higher; P1, 1.02 eV higher; P2, 1.08 eV higher; P4, 1.24 eV higher. That comparison is only on the relaxation's coarser k-points.", "The crystal lies above a mixture that has elemental P, so P's chemical potential in it may be above the element's, which would raise the energy by as much."]}, "run_times": {"this_property": ["The learned potential PET-OMat, relaxations of a supercell with a vacancy (83 atoms, 8 defect positions): 1.9 min on 16 vCPUs (AMD EPYC).", "r²SCAN relaxation in a fixed cell, 11 runs (18 k-points): from 81 s (83 atoms, 7 steps) to 2.9 min (84 atoms, 5 steps) on 16 vCPUs (Intel Xeon), summing to 22 min.", "r²SCAN single point, 31 runs: from 19 s (42 atoms, 36 k-points) to 5.8 min (83 atoms, 120 k-points) on 16 vCPUs (Intel Xeon), summing to 77 min.", "Together these used 27 vCPU-hours.", "Its runs, timed or not, include those on the perfect crystal, but not any shared ones behind its element's energy."]}}